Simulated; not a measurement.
{"formula": "CaEuI4", "space_group": "P2/m", "property": "electric field gradients and quadrupole couplings", "method": {"name": "r²SCAN+rVV10", "program": "dft", "known_error": "In our tests on 74 crystals, none a known magnet or with a U, 83 quadrupole couplings lay typically 10% from the measured ones, but small ones can be far off, and in four salts with nearly degenerate d orbitals Fe's Mössbauer splittings were mostly 1.6 to 3 times too large."}, "notes": ["The gradients are for atoms at rest. Vzz is the tensor's principal value of largest size. A coupling is the size of eQVzz/h, for the isotope's tabulated quadrupole moment Q (Stone, IAEA, INDC(NDS)-0833, 2021). A site's number counts its element's sites in the structure's order.", "Spin–orbit coupling is left out, which can move the gradients at and beside Eu and I. In our tests it moved some heavy elements' by next to nothing, and Bi's in Bi₂Se₃ by over half.", "We haven't compared a gradient at Eu with measurement, so the known error doesn't cover it.", "The gradients are those of the magnetic state, whose order, uneven filling of the orbitals or slight distortion can give a site a gradient or an asymmetry that the structure's symmetry forbids. Where it makes a site's atoms differ, the largest is given. An NQR line leaves out the hyperfine field of that order, which would split it.", "The remaining notes are on the crystal's structure and ground state.", "r²SCAN can make the volume of a compound of divalent Eu 5% too small.", "r²SCAN puts europium's filled 4f states too high, so the real gap may be much wider than r²SCAN's.", "With spin–orbit coupling a gap in r²SCAN+rVV10 is usually too narrow, so it needn't be nearer the real one than the gap without.", "r²SCAN+rVV10 can choose the wrong magnetic order, or give one to a crystal that really has none."], "caution": "Some of these results are doubtful; see the notes after them.", "values": {"sites": {"Ca": {"Vzz_1e21_V_per_m2": 0.3, "asymmetry": 0.07, "isotope": "43Ca", "quadrupole_coupling_size_MHz": 0.294, "highest_NQR_line_MHz": 0.063}, "Eu": {"Vzz_1e21_V_per_m2": 2.04, "asymmetry": 0.72, "isotope": "151Eu", "quadrupole_coupling_size_MHz": 44.6, "highest_NQR_line_MHz": 12.4}, "I1": {"Vzz_1e21_V_per_m2": 2.97, "asymmetry": 0.06, "Vzz_axis": "at 18° to its shortest bond (to Ca)", "isotope": "127I", "quadrupole_coupling_size_MHz": 49.4, "highest_NQR_line_MHz": 14.8}, "I2": {"Vzz_1e21_V_per_m2": 3.32, "asymmetry": 0.93, "Vzz_axis": "along b", "isotope": "127I", "quadrupole_coupling_size_MHz": 55.3, "highest_NQR_line_MHz": 14.8}}}, "structure": {"cell": {"a": 7.918, "b": 4.557, "c": 7.48, "beta": 110.5}, "sites": [["Ca", "1a", 0, 0, 0], ["Eu", "1e", 0.5, 0.5, 0], ["I", "2m", 0.2385, 0, 0.7426], ["I", "2n", 0.2421, 0.5, 0.2535]], "relaxed_in": "r²SCAN+rVV10", "starting_structure": "a calculated one from the Alexandria database"}, "ground_state": {"method": "r²SCAN+rVV10", "program": "dft", "energy_above_hull_meV_per_atom": 10, "magnetic_order": "ferromagnetic", "kind_of_order_is_decided_in_this_method": false}, "notes_on_the_results": {"notes": ["By Löwdin's projections, I1's p orbital along the axis of Vzz holds 1.78 electrons, and the two across it 1.78 each on average; I2's p orbital along the axis of Vzz holds 1.79 electrons, and the two across it 1.80 each on average. These counts move charge from anions to cations, so they compare only between sites with like neighbours, and to about 0.03 electron. In our tests an imbalance of under 0.2 electron followed the gradient poorly.", "Where the asymmetry is near 1, Vzz's sign and axis say little.", "The remaining notes are on the crystal's structure and ground state.", "The magnetic order is undecided, since the lowest states are too close to rank with confidence.", "The gap depends on the order: in r²SCAN+rVV10 and on the same k-points, another state, with opposed spins and no net moment, has a gap that is 0.10 eV wider."]}, "run_times": {"this_property": ["r²SCAN+rVV10 single point with electric field gradients (6 atoms, 160 k-points, spin-polarised): 22 s on 16 vCPUs (AMD EPYC).", "r²SCAN+rVV10 single point (6 atoms, 160 k-points, spin-polarised): 22 s on 16 vCPUs (AMD EPYC).", "Together these used 12 vCPU-minutes."]}}